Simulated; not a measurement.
{"formula": "GaP", "space_group": "F-43m", "property": "relaxed structure and ground state", "method": {"name": "OFR2", "program": "VASP 6.6.1", "in_general": "The crystal is relaxed with density functional theory in VASP, a plane-wave PAW code, using OFR2, a meta-GGA functional that takes the density's Laplacian in place of the orbitals' kinetic energy, with spin. DFT starts from a learned potential's guess (PET-MAD or PET-OMat) where that lies near the starting structure, and from the starting structure too where the guess goes far. A few collinear magnetic orders are tried wherever a moment survives, and the relaxation keeps the starting symmetry unless such an order lowers it. All this is at 0 K, for perfectly ordered crystals, without zero-point energy, spin–orbit coupling, a Hubbard U or long-range dispersion forces. VASP gives the energies, forces and stresses, and our own optimiser moves the atoms and the cell, with the stress corrected for the finite cutoff. In our tests 14 of 17 magnets with up to four atoms gave a result, for 4 to 38 core-hours each, and most larger ones hadn't after three hours on 16 CPUs. Its stress missed its energy's slope by enough to move the volumes of elemental H, Mn and Fe by 4 to 5%, and its forces on Zr were noisy by up to 0.08 eV/Å. Two elements that it doesn't take here converged in it to energies that seem too low by over 0.1 eV per atom, and a compound could do the same.", "caveats": ["In our tests this functional took one or more elements, which it isn't run on, to energies that seem too low by over 0.1 eV per atom. A compound could do the same."]}, "values": {"volume_Å3_per_atom": 20.11, "density_g_per_cm3": 4.16, "formation_energy_eV_per_atom": -0.462, "band_gap_eV": 1.65, "least_direct_gap_eV": 1.98, "magnetic_order": "none"}, "structure": {"cell": {"a": 5.439}, "sites": [["Ga", "4a", 0, 0, 0], ["P", "4c", 0.25, 0.25, 0.25]], "relaxed_in": "OFR2", "starting_structure": "a measured one from the Crystallography Open Database", "before_relaxation": {"space_group": "F-43m", "cell": {"a": 5.45}, "sites": [["Ga", "4a", 0, 0, 0], ["P", "4c", 0.25, 0.25, 0.25]]}}, "measured": ["Measured at an unlisted temperature: a = 5.450 Å (Wyckoff, Crystal Structures, volume 1, 1963; COD 9008846). The relaxed volume is 0.6% smaller."], "notes_on_the_results": {"notes": ["Relaxed GaP: space group F-43m, 2 atoms in the primitive cell, 20.11 Å³ per atom, 4.16 g/cm³", "Neighbours: Ga has 4 P at 2.36 Å [GaP₄ tetrahedron]. P has 4 Ga at 2.36 Å. The shortest Ga–Ga distance is 3.85 Å.", "Formation energy: −0.462 eV per atom, from α-Ga (space group Cmce) and black P (space group Cmce; measured enthalpies usually start from red P or else from white P, which lies higher).", "Magnetism: no moments survive from a start with parallel spins.", "Band gap (OFR2): 1.65 eV, indirect, from Γ to a point near k = (0.85, 0, 0). The least direct gap is 1.98 eV, at Γ. Here k is in the reciprocal axes of the conventional cell."]}, "run_times": {"this_calculation": ["VASP, OFR2 single point, 2 runs (2 atoms): 21 s (5×5×5 k-mesh, spin-polarised, light settings) and 39 s (8×8×8 k-mesh) on 4 vCPUs (AMD EPYC).", "The learned potential PET-OMat, finite-difference Hessian to precondition DFT's relaxation (2 atoms): 13 s on 4 vCPUs (AMD EPYC).", "VASP, OFR2 relaxation (2 atoms, 5×5×5 k-mesh, 3 steps): 69 s on 4 vCPUs (AMD EPYC).", "VASP, OFR2 single point with band energies (2 atoms, 6×6×6 k-mesh, bands at 83 k-points): 95 s on 4 vCPUs (AMD EPYC).", "Together these used 16 vCPU-minutes."]}}